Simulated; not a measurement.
{"formula": "Pd4PtCu3", "space_group": "Immm", "property": "relaxed structure and formation energy", "method": {"name": "r²SCAN", "program": "dft", "known_error": "On alloys and other crystals with few anions or none in our tests, it missed measured formation enthalpies by 0.05 eV per atom and volumes by 1.5% on average. Its competing phases and elements may have used any of our builds. Put on one zero, their energies agreed within 0.13 meV per atom in nine of ten, but about one magnetic run in fifty ended in another state."}, "notes": ["A learned potential took the relaxation's first steps, and DFT finished it. No distortion of lower symmetry was looked for, except any that an order of spins or orbitals brings, so the crystal may be unstable against one.", "The values with spin–orbit coupling rest on a further run, with no atom moved. All the others leave it out.", "The hull is built from a list of measured and predicted phases of these elements, in the same method. Most of those were relaxed by a learned potential and then loosely by DFT, which in a few left the potential's cell as it was.", "In our tests the cohesive energies of 22 transition metals missed by 0.4 eV per atom on average, and a compound carries its elements' errors in proportion.", "The states at the Fermi level are averaged over about 0.1 eV.", "A label such as Pd1 counts that element's sites, in the structure's order.", "The formation energy is relative to fcc Pd (ferromagnetic in r²SCAN, unlike the real metal; the moments lower that metal by about 10 meV per Pd atom), fcc Pt and fcc Cu."], "values": {"formation_energy_eV_per_atom": -0.061, "energy_above_hull_meV_per_atom": 51, "cohesive_energy_eV_per_atom": 4.28, "band_gap_eV": 0.0, "states_at_fermi_level_per_eV_per_atom": 0.79, "unenhanced_sommerfeld_coefficient_mJ_per_K2_per_mol_of_atoms": 1.85, "density_g_per_cm3": 12.25, "volume_Å3_per_atom": 13.74, "magnetic_order": "none", "formation_energy_with_spin_orbit_eV_per_atom": -0.06, "band_gap_with_spin_orbit_eV": 0.0, "states_at_fermi_level_with_spin_orbit_per_eV_per_atom": 0.78, "dimensions_of_bonding": 3, "is_polar": false, "nearest_neighbours_Å": {"Cu–Cu": 2.44, "Pd–Cu": 2.59, "Pt–Cu": 2.61}, "neighbours": {"Pd1": "2 Cu at 2.59 Å and 10 Pd at 2.66 to 2.87 Å [anticuboctahedron]", "Pd2": "4 Cu at 2.63 Å, 2 Pt at 2.71 Å and 6 Pd (2 at 2.78, 2 at 2.82 and 2 at 2.87 Å)", "Pt": "8 Cu (4 at 2.61 and 4 at 2.96 Å), 4 Pd at 2.71 Å and 2 Pt at 2.82 Å", "Cu1": "6 Cu (4 at 2.44 and 2 at 2.82 Å) and 4 Pt at 2.61 Å", "Cu2": "4 Cu (2 at 2.44 and 2 at 2.82 Å), 6 Pd (2 at 2.59 and 4 at 2.63 Å) and 2 Pt at 2.96 Å [distorted anticuboctahedron]"}, "lowest_mixture_of_other_formulas": [{"formula": "PdCu", "space_group": "Pm-3m", "share_of_atoms": 0.5, "formation_energy_eV_per_atom": -0.124, "structure_is_from": "the Materials Project"}, {"formula": "Pd2PtCu", "space_group": "Cmmm", "share_of_atoms": 0.5, "formation_energy_eV_per_atom": -0.102, "structure_is_from": "Alexandria"}], "energy_above_that_mixture_meV_per_atom": 51}, "structure": {"cell": {"a": 2.824, "b": 4.386, "c": 17.756}, "sites": [["Pd", "4i", 0, 0, 0.2652], ["Pd", "4j", 0.5, 0, 0.1304], ["Pt", "2a", 0, 0, 0], ["Cu", "2c", 0.5, 0.5, 0], ["Cu", "4j", 0.5, 0, 0.3877]], "relaxed_in": "r²SCAN", "before_relaxation": {"source": "a calculated one from the Alexandria database", "space_group": "Immm", "cell": {"a": 2.833, "b": 4.458, "c": 18.053}, "sites": [["Pd", "4i", 0, 0, 0.2653], ["Pd", "4j", 0.5, 0, 0.1306], ["Pt", "2a", 0, 0, 0], ["Cu", "2c", 0.5, 0.5, 0], ["Cu", "4j", 0.5, 0, 0.3876]]}}, "notes_on_the_results": {"notes": ["Another structure of this formula, one from Alexandria in space group Pmma, lies 28 meV per atom below the crystal. That structure has a formation energy of −0.089 eV per atom and 13.8 Å³ per atom, and is listed with 16 atoms in its primitive cell. On its own mesh of k-points, that structure's gap is zero in r²SCAN.", "No lower state came from starting with parallel or opposed spins."]}, "run_times": {"relaxation_and_ground_state": ["The learned potential PET-MAD, first guess at the structure, which DFT may not use (8 atoms): 14 s on 4 vCPUs (AMD EPYC).", "r²SCAN single point, 10 runs (8 atoms): from 8 s (80 k-points, spin-polarised) to 41 s (400 k-points, spin-polarised, light settings) on 4 vCPUs, summing to 4.1 min.", "r²SCAN single point, 2 runs (16 atoms, spin-polarised, light settings): 18 s (196 k-points) and 24 s (200 k-points) on 16 vCPUs (Intel Xeon).", "r²SCAN relaxation, 2 runs (8 atoms, 5 steps): 8 s (392 k-points) and 11 s (768 k-points) on 16 vCPUs (Intel Xeon).", "r²SCAN single point with band energies (8 atoms, 405 k-points, bands at 340 k-points): 12 s on 16 vCPUs (Intel Xeon).", "r²SCAN single point with density of states (8 atoms, 200 k-points, 1,600-point k-mesh for the density of states): 15 s on 16 vCPUs (Intel Xeon).", "r²SCAN+SOC single point with density of states (8 atoms, 200 k-points, 1,600-point k-mesh for the density of states): 29 s on 16 vCPUs (Intel Xeon).", "Together these used 49 vCPU-minutes."]}}